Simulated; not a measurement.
{"formula": "HfNiIrIn", "space_group": "F-43m", "property": "magnetic ground state among collinear orders", "method": {"name": "r²SCAN", "program": "dft", "known_error": "On metals of V to Ni other than oxides and halides in our tests, it told rightly whether a magnet has a net moment or is an antiferromagnet in 82 of 96, made strong magnets' net moments 14% too large on average, and gave moments to 13 of 22 that have no magnetic order. Its competing phases and elements may have used any of our builds. Put on one zero, their energies agreed within 0.13 meV per atom in nine of ten, but about one magnetic run in fifty ended in another state."}, "notes": ["The moments are spins alone, and a site's is that within a sphere whose radius is about 0.4 of its atom's shortest bond.", "The values with spin–orbit coupling rest on a further run, with no atom moved and the spins started along c. All the others leave it out.", "Plain r²SCAN's moments in the antiferromagnetic metals that we tested were about right where the measured ones are large, but 1 to 2 μB too high where those are about 2 μB or less. Plain r²SCAN also gives moments, small or large, to many metals that have no magnetic order."], "caution": "Some of these results are doubtful; see the notes after them.", "values": {"magnetic_order": "antiferromagnetic", "kind_of_order_is_decided_in_this_method": true, "net_moment_μB_per_formula_unit": 0.0, "site_moments_μB": {"Ni": [0.59, -0.59]}, "with_spin_orbit": {"sizes_of_spin_moments_μB": {"Ni": 0.58}}, "without_it_on_the_same_k_points": {"sizes_of_spin_moments_μB": {"Ni": 0.57}}, "list_of_orders": [{"order": "the ground state's order (spins opposed in half of the Ni–Ni pairs at 4.51 Å)", "energy_meV_per_magnetic_atom": -30}, {"order": "no moments", "energy_meV_per_magnetic_atom": 0}]}, "structure": {"cell": {"a": 6.383}, "sites": [["Hf", "4a", 0, 0, 0], ["Ni", "4c", 0.25, 0.25, 0.25], ["Ir", "4d", 0.75, 0.75, 0.75], ["In", "4b", 0.5, 0.5, 0.5]], "relaxed_in": "r²SCAN", "starting_structure": "a calculated one from the Alexandria database"}, "ground_state": {"method": "r²SCAN", "program": "dft", "energy_above_hull_meV_per_atom": 57}, "notes_on_the_results": {"notes": ["By their coarse meshes of k-points, the list's energies can be several meV off.", "Spins are opposed in half of the Ni–Ni pairs at 4.51 Å and in all at 6.38 Å. The spins form alternating (111) layers, 3.7 Å apart. Only some starts reach its moments, and DFT often gives such a metal moments that the real one lacks, so this one's may not be real.", "This is the lowest state found from six collinear starts. The list's distances and energies, per Ni, are from rougher runs with fewer k-points, on the structure relaxed from parallel spins. With the full k-points, and relaxed only where that promised a gain, this state lies 29 meV per Ni below the state without moments. Relaxing this order promised next to no gain, so its structure is the one to which the parallel start relaxed."]}}